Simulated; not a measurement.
{"formula": "LiSb3O4I2", "space_group": "Amm2", "property": "band gap", "method": {"name": "HSE06, without phonons or spin–orbit coupling, but for the values that name the coupling", "program": "dft", "known_error": "In our tests on 31 oxides and halides of Zn, Cd, Ga, In, Ge, Sn or Sb, HSE06's gap was nearly always narrower than the measured one, by 0.55 eV on average."}, "notes": ["HSE06's band edges were sought on its k-mesh, at points where the ground state's bands lie at or near their edges, and where its own levels pointed to a narrower gap. So a place that symmetry doesn't fix is usually taken from those bands, and is only rough.", "The change that spin–orbit coupling makes to the gap is from HSE06 made self-consistent with it.", "Coordinates of k are in the reciprocal axes of the conventional cell."], "values": {"band_gap_eV": 2.14, "gap_type": "indirect", "valence_top_at": "zone-boundary point k = (0.5, 0.5, 0.5)", "conduction_bottom_at": "near k = (0.04, 0, 1)", "least_direct_gap_eV": 2.74, "least_direct_gap_at": "near k = (0.04, 0, 1)", "band_gap_with_spin_orbit_eV": 1.9, "least_direct_gap_with_spin_orbit_eV": 2.31}, "structure": {"cell": {"a": 5.427, "b": 5.447, "c": 13.203}, "sites": [["Li", "2a", 0, 0, 0], ["Sb", "2a", 0, 0, 0.3638], ["Sb", "2b", 0.5, 0, 0.5259], ["Sb", "2b", 0.5, 0, 0.8654], ["O", "8f", 0.2572, 0.2416, 0.4445], ["I", "2a", 0, 0, 0.7069], ["I", "2b", 0.5, 0, 0.1923]], "relaxed_in": "r²SCAN", "starting_structure": "a calculated one, made by putting other elements into a structure from the Materials Project or the Crystallography Open Database and relaxing it with the learned potential PET-OMat"}, "ground_state": {"method": "r²SCAN", "program": "dft", "energy_above_hull_meV_per_atom": 62, "band_gap_eV": 1.71, "band_gap_with_spin_orbit_eV": 1.49, "magnetic_order": "none"}, "run_times": {"this_property": ["HSE06 single point with band energies, 2 runs (10 atoms): 16 s (3×3×3 k-mesh, bands at 3 k-points) and 36 s (75 k-points, bands at 7 k-points) on 16 vCPUs (Intel Xeon).", "HSE06+SOC single point with band energies (10 atoms, 3×3×3 k-mesh, bands at 3 k-points): 2.1 min on 16 vCPUs (Intel Xeon).", "Together these used 48 vCPU-minutes."]}}